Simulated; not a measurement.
{"formula": "CsHgTaCl6", "space_group": "P312", "property": "band gap", "method": {"name": "HSE06, without phonons or spin–orbit coupling, but for the values that name the coupling", "program": "dft", "known_error": "We have no test on such crystals, and in our tests on other compounds of early transition metals HSE06 was usually wider than the measured gap, mostly an edge of absorption, by 0.4 to 1.0 eV."}, "notes": ["HSE06's band edges were sought on its k-mesh, at points where the ground state's bands lie at or near their edges, and where its own levels pointed to a narrower gap. So a place that symmetry doesn't fix is usually taken from those bands, and is only rough.", "The change that spin–orbit coupling makes to the gap is from HSE06 made self-consistent with it.", "Coordinates of k are in the reciprocal axes of the conventional cell."], "structure": {"cell": {"a": 7.971, "c": 5.911}, "sites": [["Cs", "1a", 0, 0, 0], ["Hg", "1d", "1/3", "2/3", 0.5], ["Ta", "1f", "2/3", "1/3", 0.5], ["Cl", "6l", 0.4236, 0.0919, 0.7293]], "relaxed_in": "r²SCAN+rVV10", "starting_structure": "a calculated one from the Alexandria database"}, "values": {"band_gap_eV": 2.2, "gap_type": "indirect", "valence_top_at": "near k = (0.33, 0.33, 0.46)", "conduction_bottom_at": "near k = (0, 0, 0.44)", "least_direct_gap_eV": 2.24, "least_direct_gap_at": "L", "band_gap_with_spin_orbit_eV": 2.1, "least_direct_gap_with_spin_orbit_eV": 2.14}, "ground_state": {"method": "r²SCAN+rVV10", "program": "dft", "energy_above_hull_meV_per_atom": 135, "band_gap_eV": 1.8, "band_gap_with_spin_orbit_eV": 1.69, "magnetic_order": "none"}, "run_times": {"this_property": ["HSE06 single point with band energies, 2 runs (9 atoms): 24 s (36 k-points, bands at 5 k-points) and 31 s (12 k-points, bands at 3 k-points) on 16 vCPUs (Intel Xeon).", "HSE06+SOC single point with band energies (9 atoms, 12 k-points, bands at 3 k-points): 2.9 min on 16 vCPUs (Intel Xeon).", "Together these used 61 vCPU-minutes."]}}